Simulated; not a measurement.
{"formula": "La3Pd4As4", "space_group": "Immm", "property": "relaxed structure and formation energy", "method": {"name": "r²SCAN", "program": "dft", "known_error": "On compounds other than oxides and halides in our tests, it missed measured formation enthalpies by 0.06 eV per atom and volumes by 1.6% on average. Its competing phases and elements may have used any of our builds. Put on one zero, their energies agreed within 0.13 meV per atom in nine of ten, but about one magnetic run in fifty ended in another state."}, "notes": ["A learned potential took the relaxation's first steps, and DFT finished it. No distortion of lower symmetry was looked for, except any that an order of spins or orbitals brings, so the crystal may be unstable against one.", "The hull is built from a list of measured and predicted phases of these elements, in the same method. Most of those were relaxed by a learned potential and then loosely by DFT, which in a few left the potential's cell as it was.", "In our tests the cohesive energies of 22 transition metals missed by 0.4 eV per atom on average, and a compound carries its elements' errors in proportion.", "The states at the Fermi level are averaged over about 0.1 eV.", "A label such as La1 counts that element's sites, in the structure's order.", "The formation energy is relative to double hcp La, fcc Pd (ferromagnetic in r²SCAN, unlike the real metal; the moments lower that metal by about 10 meV per Pd atom) and black As (not its usual form).", "Our list of phases has no other structure of this formula, so none was compared."], "structure": {"cell": {"a": 4.243, "b": 4.354, "c": 25.323}, "sites": [["La", "2a", 0, 0, 0], ["La", "4j", 0.5, 0, 0.3482], ["Pd", "4i", 0, 0, 0.2519], ["Pd", "4j", 0.5, 0, 0.0949], ["As", "4i", 0, 0, 0.4493], ["As", "4j", 0.5, 0, 0.1929]], "relaxed_in": "r²SCAN", "before_relaxation": {"source": "a calculated one from the Alexandria database", "space_group": "Immm", "cell": {"a": 4.245, "b": 4.373, "c": 25.487}, "sites": [["La", "2a", 0, 0, 0], ["La", "4j", 0.5, 0, 0.3483], ["Pd", "4i", 0, 0, 0.2517], ["Pd", "4j", 0.5, 0, 0.095], ["As", "4i", 0, 0, 0.4495], ["As", "4j", 0.5, 0, 0.1929]]}}, "values": {"formation_energy_eV_per_atom": -1.188, "energy_above_hull_meV_per_atom": 35, "cohesive_energy_eV_per_atom": 4.8, "band_gap_eV": 0.0, "states_at_fermi_level_per_eV_per_atom": 0.35, "unenhanced_sommerfeld_coefficient_mJ_per_K2_per_mol_of_atoms": 0.84, "density_g_per_cm3": 8.11, "volume_Å3_per_atom": 21.27, "magnetic_order": "none", "dimensions_of_bonding": 3, "is_polar": false, "nearest_neighbours_Å": {"Pd–As": 2.45, "La–As": 3.21, "La–Pd": 3.21}, "neighbours": {"La1": "4 Pd at 3.21 Å and 8 As at 3.30 Å", "La2": "6 As (4 at 3.21 and 2 at 3.33 Å) and 8 Pd (2 at 3.23, 2 at 3.34 and 4 at 3.36 Å) [LaAs₆ trigonal prism; 1 more As at 3.93 Å]", "Pd1": "4 As at 2.59 Å, 4 Pd at 3.04 Å and 4 La (2 at 3.23 and 2 at 3.34 Å) [PdAs₄ tetrahedron, angles 108 to 115°]", "Pd2": "3 As (2 at 2.45 and 1 at 2.48 Å) and 6 La (2 at 3.21 and 4 at 3.36 Å) [PdAs₃ trigonal plane]", "As1": "2 Pd at 2.45 Å, 1 As at 2.57 Å and 6 La (4 at 3.30 and 2 at 3.33 Å)", "As2": "5 Pd (1 at 2.48 and 4 at 2.59 Å) and 4 La at 3.21 Å"}, "lowest_mixture_of_other_formulas": [{"formula": "LaPdAs", "space_group": "P6_3/mmc", "share_of_atoms": 0.545, "formation_energy_eV_per_atom": -1.398, "structure_is_from": "the Materials Project"}, {"formula": "LaPd2As2", "space_group": "P4/nmm", "share_of_atoms": 0.455, "formation_energy_eV_per_atom": -1.013, "structure_is_by_analogy": true}], "energy_above_that_mixture_meV_per_atom": 35}, "notes_on_the_results": {"notes": ["Through its 8 As, La1 shares faces with 4 La, edges with 8 La and 4 Pd, and corners with 8 La and 8 Pd. Through its 6 As, La2 shares faces with 2 La, edges with 4 La and 8 Pd, and corners with 8 La (La–As–La 135 to 142°) and 8 Pd. Through its 4 As, Pd1 shares edges with 4 La and 4 Pd, and corners with 8 La and 8 Pd (Pd–As–Pd 110 to 125°). Through its 3 As, Pd2 shares edges with 6 La, and corners with 4 La and 6 Pd (Pd–As–Pd 123 to 126°).", "The relaxed crystal is itself among the listed phases, one from Alexandria.", "No lower state came from starting with parallel or opposed spins."]}, "run_times": {"relaxation_and_ground_state": ["The learned potential PET-MAD, first guess at the structure, which DFT may not use (11 atoms): 10 s on 4 vCPUs (Intel Xeon).", "r²SCAN single point, 12 runs: from 9 s (11 atoms, 144 k-points, light settings) to 70 s (11 atoms, 400 k-points) on 4 vCPUs, summing to 7.1 min.", "r²SCAN relaxation (11 atoms, 200 k-points, 5 steps): 40 s on 4 vCPUs (Intel Xeon 6975P-C).", "r²SCAN single point with band energies (11 atoms, 200 k-points, bands at 174 k-points): 2.4 min on 4 vCPUs (AMD EPYC 7R43).", "Together these used 41 vCPU-minutes."]}}